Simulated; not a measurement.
{"title": "Selective deposition: binding and first reactions of MoF₆ [molybdenum hexafluoride] on bare cubic TaN(100), distorted", "notation": "A star marks what is bound to the surface.", "series": [{"series": "Selective deposition: MoF₆ [molybdenum hexafluoride] on each surface", "what_changes": "the surface"}, {"series": "Selective deposition: each precursor on bare cubic TaN(100), distorted", "what_changes": "the precursor"}], "method": {"slab": "The slab was cut from the bulk crystal, with 3 atomic layers. The lowest is held at the bulk's places. The best arrangements from annealing with the learned potential PET-MAD-S were at most 0.01 eV lower in DFT. For this record DFT relaxed all but the 32 held atoms of the slab's 96 (Ta₄₈N₄₈), in a periodic cell of 12.41 by 12.41 Å at 90° (1.54 nm²) that is 22.5 Å high.", "dft": "Plane-wave PAW DFT, with a cutoff of 570 eV (around which the plane waves fade out), a 3×3 mesh of k-points centred on Γ, Gaussian smearing of 0.2 eV and a dipole correction. Each gas is one molecule in a box, at the same cutoff. Structures were converged on r²SCAN+rVV10's own forces, to 0.03 eV/Å unless a doubt says otherwise, by our optimiser, in which a learned potential only chooses the next point. Each energy is then a single point with a search for lower electronic states, magnetic ones included. The values in optB88-vdW, rev-vdW-DF2 and RPBE are such single points on r²SCAN+rVV10's structures, and not those methods' own minima or saddles. RPBE has no dispersion term, so can put a state that dispersion binds, as it does a large adsorbed molecule, far too high.", "search_for_poses": "Poses of the whole molecule were proposed by the learned potential PET-MAD-S 1.6.0 and another learned potential, from 240 starts and by brief heating. DFT relaxed 6 of the lowest. The bound state is the lowest that stayed whole, of those and of the reactions' own starts, and a lower one may exist.", "search_for_reactions": "The sorts of reaction were chosen by rule, from the molecule's groups and the face's sites. Each was searched with the potential PET-MAD (PET-MAD-S 1.6, learned from r²SCAN without spin), with D3(BJ) added, from many docked starts at a few sites of each kind and from the lowest poses, by climbing from half-made bonds and by driving them. It would flatten this face, so its forces on the face's atoms were shifted to vanish at DFT's structure. DFT followed the likeliest paths of the likeliest sorts, going by their tops and by how firmly their products are held. A product is its own path's, and a lower one may lie at another site. A saddle has a negative curvature in DFT, and was followed down on both sides. No barrier was searched for between the gas, the bound state and a path's own start. A lower path, or another reaction altogether, may exist.", "warnings": "The optimiser's points go through the program's interface for dynamics, which can warn of a trajectory's energy whenever the search jumps to an unrelated structure. A real change of electronic state at a given structure shows against its single point, and is then listed as a doubt.", "states": "All of these are r²SCAN+rVV10's, unless a key names another method. An atom's number is its place in the cell, and a bonded neighbour is any atom within about 1.3 times the sum of the covalent radii, which at a saddle can be a mere contact. Energies count from the surface before the step, with any arriving gas far away. An imaginary wavenumber is from DFT's curvature along a direction that the optimiser's model gave, so its size is a lower limit. Atoms' moments are Hirshfeld's. Where a molecule has no bound empty level, its LUMO is a state of its box. A d band's centre is taken from 10 eV below the Fermi level to 5 eV above. The dipole is the whole cell's, and is positive where its positive end is on top. Lists of vibrations hold the other atoms still, and so can give a smaller imaginary one. Positions are those of the molecule and the atoms that hold it, with the vacuum along +z."}, "known_errors": ["This method's transition states missed our check against measurements: r²SCAN+rVV10 put 18 of 19, mostly of small molecules on silicon and metals, lower against the gas than experiments do, and was off by 0.38 eV on average (76% of their mean size, or 3.7 decades in a rate at 250 °C), and rev-vdW-DF2 by 0.30 eV (59%). A second check judged r²SCAN+rVV10's mean errors by pass marks that we fixed beforehand. Its measurements are mostly of small molecules, and its desorptions mostly of weakly bound ones, near 200 K. The 55 free-energy barriers to desorption from metals were 22% off, mostly too high, which passes, but is no better than guessing one value for all (rev-vdW-DF2 was 30% off, mostly too low, and misses). Without Au and Ag r²SCAN+rVV10's error is 32%, which would miss. The 31 on bare oxides and graphite were 18% off, which passes (rev-vdW-DF2 was 29% off, and misses). The 20 prefactors of desorption were 1.5 decades off, mostly too high, which only just passes, but is no better than guessing one value for all. The 16 free-energy barriers to a first reaction on metals were 26% off, mostly too low, which misses (rev-vdW-DF2 was 26% off, mostly too low, and misses). The 14 free-energy barriers to a layer's decomposition on metals were 51% off, mostly too high, which misses, and is no better than guessing one value for all (rev-vdW-DF2 was 50% off, and misses). The worst was four times too high, in a perfect layer that left its fragments no free site, and 3 more layers gave no value. The 10 chances that a precursor reacts at a collision were 4.2 decades off, too high in 8, which misses, and is no better than guessing one value for all (rev-vdW-DF2 was 4.0 decades off, too high in 8, and misses). About half of those references are our estimates from the dose that saturates a face, whereas the calculation is for its best site. The 12 chances that H₂ or CH₄ reacts at a collision with a metal were 1.6 decades off, too high in 12, which passes (rev-vdW-DF2 was 1.0 decades off, too high in 10, and passes). The 43 full layers' densities were 27% off, which misses. On metals the outcome was right for 42 of 43 molecules that react on heating, and 18 of 27 that leave whole, which misses. Another 5 of its slowest cases hadn't ended. No rate was checked for a precursor of Mo, Ru or Hf, on a native oxide, or for any precursor on a layer.", "In r²SCAN+rVV10, 39 bound states moved by 0.02 eV on average (1% of the binding), and by 0.2 eV at most. The tops of 34 fastest reactions moved by 0.11 eV (11% of the barrier): four were lower by 0.1 to 0.5 eV, and three were higher, the worst by 0.8 and 1.2 eV. Once a slower reaction's top fell by 0.5 eV, which made it the fastest. Both searches share their potentials and their rules for sites, so they can miss the same path.", "Outside the rates, energies are electronic ones, extrapolated to no smearing, with no zero-point, thermal or entropy terms and no spin–orbit coupling. They hold for this slab and coverage, and the slab's size wasn't varied for this case.", "The face is one ideal slab, without steps, defects or impurities other than any that its description names, and it carries one such molecule in each cell.", "These are calculated steps on ideal slabs, and no forecast of whether or where a film grows, even where the methods agree. A rule that we built on such steps called 22 of 50 published cases of selective deposition rightly (44%), where always saying “no selectivity” gets 25.", "The TaN(100) slab isn't in its lowest form. The values here count from the slab as it was prepared, unless they say otherwise. We didn't test whether a state has taken a lower form.", "Our TaN(100) has only three planes, which may be too few. "], "doubts": ["Real cubic TaN has vacancies. This perfect, thin slab distorts, which lifts one top N in four and lowers the energy by about 0.17 eV for each top Ta. That pattern is this cell's, not a measured one, and an adsorbate can change it."], "binding": {"value": {"quantity": "adsorption energy, which is negative where it binds. With its sign turned it's the barrier to desorption, if none lies in the way of adsorption", "eV": {"r²SCAN+rVV10": -6.64, "optB88-vdW": -5.51, "rev-vdW-DF2": -5.18, "RPBE": -3.94}, "agreement": "The slab's 3 methods with dispersion agree on the sign, and span 1.46 eV, or 22% of r²SCAN+rVV10's value. RPBE, without dispersion, has the same sign as r²SCAN+rVV10."}, "held_by": "4 bonds between its F and the face's Ta and 1 bond between its Mo and the face's N", "shortest_distances_Å": {"its F to the face's Ta": 2.05, "its Mo to the face's N": 2.18}, "its_most_stretched_bond": "Mo–F, by 18%", "states": {"the surface alone": {"bonded_neighbours_Å": {"Ta69": "N53 2.12, N81 2.15, N84 2.19, N85 2.20, N88 2.38", "Ta70": "N54 2.12, N81 2.15, N82 2.19, N85 2.20, N86 2.38"}, "bader_charges_e": {"Ta69": 1.82, "Ta70": 1.82}, "moments_muB": {"cell": 0.12, "Ta69": -0.02, "Ta70": -0.01}, "work_function_eV": 3.34, "d_band_centres_from_the_fermi_level_eV": {"Ta69": -0.02, "Ta70": -0.02}, "dipole_e_Å": 0.33}, "the free molecule": {"bonded_neighbours_Å": {"Mo97": "F102 1.83, F103 1.83, F99 1.83, F101 1.83, F100 1.83, F98 1.83", "F100": "Mo97 1.83", "F101": "Mo97 1.83"}, "bader_charges_e": {"Mo97": 3.25, "F100": -0.54, "F101": -0.54}, "homo_lumo_gap_eV": {"r²SCAN+rVV10": 4.87}}, "the bound molecule": {"bonded_neighbours_Å": {"Ta69": "F100 2.05, N81 2.21, N84 2.24, N85 2.25, N88 2.25, N53 2.26", "Ta70": "F101 2.05, N81 2.20, N82 2.22, N85 2.23, N54 2.24, N86 2.29", "Mo97": "F98 1.88, F103 1.88, F100 2.14, F101 2.15, F102 2.15, F99 2.15, N81 2.18", "F100": "Ta69 2.05, Mo97 2.14", "F101": "Ta70 2.05, Mo97 2.15"}, "bader_charges_e": {"Ta69": 2.04, "Ta70": 2.09, "Mo97": 2.44, "F100": -0.72, "F101": -0.72, "sum over the atoms from the gas": -1.66}, "moments_muB": {"cell": 1.45, "Ta69": 0.01, "Ta70": 0.01, "Mo97": 1.62, "F100": 0.04, "F101": 0.03}, "work_function_eV": 4.74, "dipole_e_Å": -0.93}}, "vibrations": {"method": "r²SCAN+rVV10, harmonic, with imaginary wavenumbers written as negative", "moving_atoms": "F6MoN", "zero_point_energy_less_the_reactants_eV": 0.01, "wavenumbers_per_cm": [662, 602, 547, 535, 508, 468, 445, 437, 435, 340, 327, 323, 288, 285, 241, 222, 205, 201, 163, 148, 138, 96, 82, 74]}, "positions_Å": "N53 7.63 4.54 8.05; N54 7.80 7.83 8.08; Ta65 4.70 4.63 10.27; Ta66 4.71 7.76 10.28; Ta69 7.76 4.71 10.30; Ta70 7.73 7.69 10.31; N81 6.18 6.19 10.74; N82 6.27 9.34 10.48; N84 6.25 3.07 10.46; N85 9.41 6.23 10.35; N86 9.34 9.32 10.34; N88 9.31 3.08 10.37; Mo97 6.18 6.18 12.92; F98 6.19 4.94 14.33; F99 4.71 7.64 12.33; F100 7.73 4.82 12.35; F101 7.71 7.58 12.36; F102 4.69 4.75 12.33; F103 6.18 7.40 14.35"}, "notes_on_the_binding": ["In optB88-vdW the atoms' moments differ much from r²SCAN+rVV10's in the surface alone and the bound molecule.", "In rev-vdW-DF2 the atoms' moments differ much from r²SCAN+rVV10's in the surface alone and the bound molecule.", "In RPBE the atoms' moments differ much from r²SCAN+rVV10's in the surface alone and the bound molecule."], "reactions": [{"sort": "scission of its Mo–F bond", "equation": "MoF₆ → MoF₅* + F*", "reacting_bonds": {"where_the_path's_search_began": "over one Ta atom", "bonds_to_break": ["Mo97–F101"], "pairs_that_the_search_drew_together": ["Mo97–Ta74", "F101–Ta74"]}, "outcome": "One saddle was found on the path.", "doubts": ["Some of these results are doubtful; see the notes after them."], "values": [{"quantity": "barrier, from the bound molecule to the highest saddle", "eV": {"r²SCAN+rVV10": 0.82, "optB88-vdW": 0.52, "rev-vdW-DF2": 0.44, "RPBE": 0.9}, "agreement": "The slab's 3 methods with dispersion span 0.38 eV, or 46% of r²SCAN+rVV10's value."}, {"quantity": "energy of the highest saddle, from the reactants apart", "eV": {"r²SCAN+rVV10": -5.82, "optB88-vdW": -5.0, "rev-vdW-DF2": -4.75, "RPBE": -3.04}, "agreement": "The slab's 3 methods with dispersion agree on the sign, and span 1.07 eV, or 18% of r²SCAN+rVV10's value. RPBE, without dispersion, has the same sign as r²SCAN+rVV10."}, {"quantity": "reaction energy with all the products on the surface, from the reactants apart", "eV": {"r²SCAN+rVV10": -8.44, "optB88-vdW": -7.47, "rev-vdW-DF2": -7.28, "RPBE": -5.65}, "agreement": "The slab's 3 methods with dispersion agree on the sign, and span 1.16 eV, or 14% of r²SCAN+rVV10's value. RPBE, without dispersion, has the same sign as r²SCAN+rVV10."}], "notes": ["In the potential, 1 of the 32 paths that were found reached the product with no saddle.", "In optB88-vdW the atoms' moments differ much from r²SCAN+rVV10's in the surface before the step, the path's start, the saddle and the path's end.", "In rev-vdW-DF2 the atoms' moments differ much from r²SCAN+rVV10's in the surface before the step, the path's start, the saddle and the path's end.", "In RPBE the atoms' moments differ much from r²SCAN+rVV10's in the surface before the step, the path's start, the saddle and the path's end."], "states": [{"state": "the path's start", "is": "a minimum", "energy_eV": -5.86, "lengths_Å": {"Mo97–F101": 2.12, "Mo97–Ta74": 2.56, "F101–Ta74": 2.1}, "bonded_neighbours_Å": {"Ta74": "F101 2.10, F100 2.20, N90 2.17, N89 2.20, N86 2.28, N58 2.31, N85 2.44", "Mo97": "F99 1.91, F98 2.06, F100 2.08, F102 2.09, F101 2.12, F103 2.12, N86 2.18", "F101": "Ta74 2.10, Mo97 2.12"}, "bader_charges_e": {"Ta74": 2.23, "Mo97": 2.06, "F101": -0.68, "sum over the atoms from the gas": -2.06}, "moments_muB": {"cell": 0.8, "Ta74": 0.01, "Mo97": 0.0, "F101": 0.0}, "work_function_eV": 4.67, "dipole_e_Å": -0.77, "other_bonds_since_the_reactants": "Ta70–F103, Ta71–F102, Ta74–F100, Ta75–F98 and N86–Mo97 formed"}, {"state": "the saddle", "is": "a saddle", "energy_eV": -5.82, "lengths_Å": {"Mo97–F101": 2.27, "Mo97–Ta74": 2.55, "F101–Ta74": 2.06}, "imaginary_wavenumber_per_cm": 168, "bonded_neighbours_Å": {"Ta74": "F101 2.06, F100 2.15, N90 2.18, N89 2.22, N86 2.27, N58 2.37, N85 2.44", "Mo97": "F99 1.91, F98 2.06, F102 2.09, F100 2.10, F103 2.15, F101 2.27, N86 2.17", "F101": "Ta74 2.06, Mo97 2.27"}, "bader_charges_e": {"Ta74": 2.26, "Mo97": 1.99, "F101": -0.69, "sum over the atoms from the gas": -2.15}, "moments_muB": {"cell": 0.97, "Ta74": 0.0, "Mo97": 0.14, "F101": 0.01}, "work_function_eV": 4.7, "dipole_e_Å": -0.8, "other_bonds_since_the_reactants": "Ta70–F103, Ta71–F102, Ta74–F100, Ta75–F98 and N86–Mo97 formed"}, {"state": "the path's end", "is": "a minimum", "energy_eV": -8.44, "lengths_Å": {"Mo97–F101": 4.86, "Mo97–Ta74": 2.61, "F101–Ta74": 3.77}, "bonded_neighbours_Å": {"Ta74": "F100 2.04, N90 2.23, N86 2.24, N89 2.27, N85 2.27, N58 2.31", "Mo97": "F99 1.90, F100 2.09, F98 2.10, F102 2.14, F103 2.14, N86 2.12", "F101": "Ta73 1.90"}, "bader_charges_e": {"Ta74": 2.02, "Mo97": 1.76, "F101": -0.69, "sum over the atoms from the gas": -2.42}, "moments_muB": {"cell": 0.25, "Ta74": -0.1, "Mo97": 0.54, "F101": 0.0}, "work_function_eV": 4.76, "dipole_e_Å": -0.84, "other_bonds_since_the_reactants": "Ta70–F103, Ta71–F102, Ta73–F101, Ta74–F100, Ta75–F98 and N86–Mo97 formed"}], "vibrations_at_its_top": {"method": "r²SCAN+rVV10, harmonic, with imaginary wavenumbers written as negative", "moving_atoms": "F6MoNTa", "zero_point_energy_less_the_reactants_eV": 0.01, "wavenumbers_per_cm": [637, 593, 514, 501, 491, 428, 421, 414, 403, 387, 364, 345, 323, 285, 280, 263, 229, 206, 191, 179, 148, 135, 118, 102, 101, 84, -161]}, "positions_Å": {"the saddle": "N58 10.89 7.60 8.34; Ta70 7.62 7.63 10.31; Ta71 7.65 10.96 10.28; Ta74 10.96 7.86 10.69; Ta75 10.87 10.78 10.41; N85 9.28 6.15 10.26; N86 9.22 9.25 10.27; N89 12.42 6.20 10.57; N90 12.51 9.32 10.24; Mo97 9.72 9.31 12.39; F98 10.85 11.03 12.46; F99 9.76 9.29 14.29; F100 11.71 8.66 12.54; F101 10.16 7.08 12.42; F102 8.15 10.68 12.29; F103 7.95 8.09 12.30", "the path's end": "N58 10.91 7.58 8.15; Ta70 7.63 7.65 10.29; Ta71 7.64 10.97 10.28; Ta73 10.99 4.58 10.41; Ta74 10.87 7.88 10.44; Ta75 10.86 10.77 10.45; N85 9.34 6.21 10.34; N86 9.16 9.31 10.21; N89 12.45 6.26 10.42; N90 12.58 9.32 10.35; Mo97 9.68 9.32 12.26; F98 11.18 10.77 12.46; F99 9.61 9.33 14.16; F100 11.20 7.89 12.45; F101 10.86 4.61 12.31; F102 8.05 10.70 12.27; F103 8.05 7.93 12.27"}, "notes_on_the_results": {"doubts": ["Another proposed path, which might be lower, came to nothing in DFT. The path has a hump, at which no saddle was found.", "The single point of the path's start has a force of 0.24 eV/Å, where the run that made its structure had 0.02. That run had no spin, and the single point has moments.", "The single point of the saddle has a force of 0.14 eV/Å, where the run that made its structure had 0.03. That run had no spin, and the single point has moments.", "The single point of the path's end, whose energy is the one used, lies 0.08 eV below the run that made its structure, so the two are probably in different electronic states."]}}], "rates": {"about": "Rates are by transition-state theory, from each named method's energies on r²SCAN+rVV10's structures, with a value for each temperature. The spread is the range of the methods' logarithms. rev-vdW-DF2 and optB88-vdW are close kin, so their agreement shows little. Gases are ideal, with their translation, rigid rotation, symmetry number and spin. Calculated vibrations are r²SCAN+rVV10's harmonic ones, of the whole molecule and of the surface's light atoms that it engages. A small imaginary one counts as real, and any under 50 cm⁻¹ is raised to that. Every site is taken to cover 0.2 nm², to match the calculated one, to ignore its neighbours and to trap each molecule that strikes it while it's empty. Desorption follows from that by detailed balance. “At once” marks a constant over kT/h, about 10¹³ s⁻¹, where this theory fails and no spread is given. A reaction's rate is how fast an unreacted site is converted for good, if that were its only reaction. A product can fall back until its by-product leaves, or until a further step uses it up, which is assumed to take a second. Only the time that a site spends unreacted is counted, so a rate can exceed that step's. The rate includes the wait for a molecule, so it can't exceed the collisions, and methods that all reach that limit may still differ on the barrier. Tunnelling, other conformers and a weakly bound molecule's free gliding are left out, so the spread isn't the whole error. These are single steps on an ideal face, and not rates of growth.", "celsius": [150, 250, 350, 450], "gas_pressure_Pa": 10, "log10_collisions_with_a_site_per_second": [4.2, 4.2, 4.2, 4.1], "the_whole_molecule": {"vibrations": "calculated", "entropy_of_adsorption_J_per_mol_K_at_250_C_and_1_bar": -184, "desorption": {"log10_prefactor_per_second_at_250_C": 17.6, "arrhenius_activation_energy_eV_at_250_C": {"r²SCAN+rVV10": 6.55, "rev-vdW-DF2": 5.09, "optB88-vdW": 5.42}, "log10_rate_constant_per_second": {"r²SCAN+rVV10": [-60.5, -45.5, -35.4, -28.1], "rev-vdW-DF2": [-43.1, -31.5, -23.6, -18.0], "optB88-vdW": [-47.0, -34.6, -26.3, -20.3], "spread": [17.4, 14.0, 11.8, 10.1]}}, "log10_share_of_sites_taken_if_it_did_not_react": {"r²SCAN+rVV10": [0.0, 0.0, 0.0, 0.0], "rev-vdW-DF2": [0.0, 0.0, 0.0, 0.0], "optB88-vdW": [0.0, 0.0, 0.0, 0.0], "spread": [0.0, 0.0, 0.0, 0.0]}}, "reactions": [{"equation": "MoF₆ → MoF₅* + F*", "vibrations": "calculated", "over_its_transition_state_from_the_bound_molecule": {"log10_prefactor_per_second_at_250_C": 12.2, "arrhenius_activation_energy_eV_at_250_C": {"r²SCAN+rVV10": 0.82, "rev-vdW-DF2": 0.44, "optB88-vdW": 0.52}, "log10_rate_constant_per_second": {"r²SCAN+rVV10": [2.4, 4.3, 5.6, 6.5], "rev-vdW-DF2": [7.0, 8.0, 8.7, 9.1], "optB88-vdW": [6.0, 7.2, 8.0, 8.6], "spread": [4.6, 3.7, 3.1, 2.6]}}, "log10_reverse_rate_constant_per_second": {"r²SCAN+rVV10": [-18.1, -12.1, -8.1, -5.2], "rev-vdW-DF2": [-17.1, -11.3, -7.4, -4.6], "optB88-vdW": [-16.3, -10.7, -6.9, -4.1], "spread": [1.8, 1.4, 1.2, 1.1]}, "log10_chance_that_a_colliding_molecule_reacts_before_it_leaves": {"r²SCAN+rVV10": [0.0, 0.0, 0.0, 0.0], "rev-vdW-DF2": [0.0, 0.0, 0.0, 0.0], "optB88-vdW": [0.0, 0.0, 0.0, 0.0], "spread": [0.0, 0.0, 0.0, 0.0]}, "log10_rate_per_site_per_second": {"r²SCAN+rVV10": [2.4, 3.9, 4.1, 4.1], "rev-vdW-DF2": [4.2, 4.2, 4.2, 4.1], "optB88-vdW": [4.2, 4.2, 4.2, 4.1], "spread": [1.8, 0.3, 0.1, 0.0]}}]}, "run_times": ["placing of the adsorbate's starts, by geometry alone: 3 s on 4 vCPUs (Intel Xeon).", "relaxations with a learned potential, and not DFT, 2 runs (103 atoms): 2 to 45 s each on one shared H100.", "anneals by molecular dynamics, and relaxations with a learned potential, and not DFT, 2 runs (103 atoms): 28 to 70 s each on one shared H100.", "search for poses with the learned potential PET-MAD-S 1.6.0 and D3 (103 atoms): 705 s on 16 vCPUs (AMD EPYC).", "r²SCAN+rVV10 relaxation, with the learned potential PET-MAD choosing the steps, 9 runs (96 to 103 atoms): 528 to 4,396 s each on 16 vCPUs (AMD EPYC, Intel Xeon).", "r²SCAN+rVV10 single point, with a search for lower electronic states, 9 runs (96 to 103 atoms): 1,427 to 13,185 s each on 32 vCPUs (AMD EPYC, Intel Xeon).", "r²SCAN+rVV10 relaxation of a molecule in the DFT code, with the learned potential PET-MAD choosing the steps (7 atoms): 32 s on 8 vCPUs (AMD EPYC).", "r²SCAN+rVV10 single point of a molecule in the DFT code, with a search for lower electronic states (7 atoms): 32 s on 8 vCPUs (AMD EPYC).", "search for the step's paths with the learned potential PET-MAD and D3(BJ) (103 atoms): 1,845 s on 32 vCPUs (AMD EPYC).", "r²SCAN+rVV10 search for saddles and their ends in the DFT code, with the learned potential PET-MAD choosing the steps (103 atoms): 14,210 s on 32 vCPUs (AMD EPYC).", "rev-vdW-DF2 single point of a molecule in the DFT code, with a search for lower electronic states (7 atoms): 16 s on 8 vCPUs (AMD EPYC).", "optB88-vdW single point of a molecule in the DFT code, with a search for lower electronic states (7 atoms): 19 s on 8 vCPUs (AMD EPYC).", "RPBE single point of a molecule in the DFT code, with a search for lower electronic states (7 atoms): 15 s on 8 vCPUs (AMD EPYC).", "rev-vdW-DF2 single point, with a search for lower electronic states, 3 runs (96 to 103 atoms): 468 to 1,051 s each on 32 vCPUs (AMD EPYC, Intel Xeon).", "optB88-vdW single point, with a search for lower electronic states, 3 runs (96 to 103 atoms): 530 to 1,142 s each on 32 vCPUs (AMD EPYC, Intel Xeon).", "RPBE single point, with a search for lower electronic states, 3 runs (96 to 103 atoms): 628 to 1,334 s each on 32 vCPUs (AMD EPYC, Intel Xeon).", "rev-vdW-DF2 single points on 3 structures in the DFT code, with a search for lower electronic states (103 atoms): 4,768 s on 32 vCPUs (Intel Xeon).", "optB88-vdW single points on 3 structures in the DFT code, with a search for lower electronic states (103 atoms): 1,898 s on 32 vCPUs (Intel Xeon).", "RPBE single points on 3 structures in the DFT code, with a search for lower electronic states (103 atoms): 4,011 s on 32 vCPUs (AMD EPYC).", "r²SCAN+rVV10 force constants by finite differences in the DFT code, 9 runs (96 to 103 atoms): 657 to 8,531 s each on 16 vCPUs (AMD EPYC, Intel Xeon).", "r²SCAN+rVV10 force constants by finite differences in the DFT code (7 atoms): 161 s on 8 vCPUs (AMD EPYC).", "r²SCAN+rVV10 relaxation, with the learned potential PET-MAD choosing the steps, 2 runs (103 atoms): 2,997 to 4,233 s each on 32 vCPUs (AMD EPYC, Intel Xeon).", "r²SCAN+rVV10 force constants by finite differences in the DFT code, 2 runs (103 atoms): 3,851 to 14,858 s each on 32 vCPUs (AMD EPYC, Intel Xeon)."]}